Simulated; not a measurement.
{"formula": "Fe2VSe4", "space_group": "C2/m", "property": "plasma frequency and Fermi velocity", "method": {"name": "r²SCAN", "program": "The DFT code and BoltzTraP2 26.3.1", "known_error": "In our tests on 28 metals, its plasma frequencies missed the measured ones by 13% in the median and were mostly too high, most of all in the magnets Fe and FeSn, at 1.7 and 2.6 times the measured."}, "notes": ["BoltzTraP2 interpolated the bands from 2994 irreducible k-points. The sums over the Fermi surface are at 300 K, without spin–orbit coupling, averaged over magnetic domains. The plasma frequency is Drude's, unscreened. All electrons are taken to have one mean free path λ, which isn't calculated. Correlations that make electrons heavier are left out.", "These are the figures of the magnetic order that is given, and can change much with that order.", "The remaining notes are on the crystal's structure and ground state.", "Without a U, r²SCAN can turn an insulating sulfide or selenide with moments into a metal, as r²SCAN did GaV₄S₈ in our tests, though most such metals had no gap in HSE06 either.", "r²SCAN can give a metal moments that are too large, or that the real one lacks, and can choose the wrong order."], "caution": "Some of these results are doubtful; see the notes after them.", "values": {"plasma_frequency_eV": 0.73, "rms_fermi_velocity_1e5_m_per_s": 1.36, "resistivity_times_mean_free_path_1e-16_ohm_m2": 143, "lowest_plasma_frequency_eV": 0.35, "highest_plasma_frequency_eV": 0.98, "resistivity_times_mean_free_path_along_best_axis_1e-16_ohm_m2": 96.4, "resistivity_times_mean_free_path_along_worst_axis_1e-16_ohm_m2": 383}, "structure": {"cell": {"a": 14.713, "b": 3.462, "c": 7.011, "beta": 126.35}, "sites": [["Fe", "4i", 0.2362, 0, 0.3243], ["V", "2a", 0, 0, 0], ["Se", "4i", 0.117, 0, 0.462], ["Se", "4i", 0.3721, 0, 0.0062]], "relaxed_in": "r²SCAN", "starting_structure": "a calculated one from the Materials Project"}, "ground_state": {"method": "r²SCAN", "program": "dft", "energy_above_hull_meV_per_atom": 79, "magnetic_order": "antiferromagnetic"}, "notes_on_the_results": {"notes": ["The plasma frequency is 0.98 eV at 22° from the normal to the bc plane, 0.73 along b and 0.35 at 22° from c, with a root mean square of 0.73.", "The resistivity times λ is 96.4 × 10⁻¹⁶ Ω m² at 20° from the normal to the bc plane, 125 along b and 383 at 20° from c, with a harmonic mean of 143.", "In this method it has few carriers, whose number rests on a slight overlap of the bands, so these figures are only rough.", "The remaining notes are on the crystal's structure and ground state.", "Another structure of this formula, one from the Materials Project in space group Cm, lies 12 meV per atom below the crystal.", "In its magnetic order, a distortion strains the crystal by up to 0.8% and shifts atoms by up to 0.07 Å, which is averaged out in the structure that is given."]}, "run_times": {"this_property": ["r²SCAN single point with band energies, 12 runs (14 atoms, 336 k-points, spin-polarised): from 1.7 min (bands at 148 k-points) to 14 min (bands at 599 k-points) on 16 vCPUs, summing to 60 min.", "BoltzTraP2, band interpolation and Boltzmann transport, 4 runs (14 atoms, 12 bands): from 5 s (148 irreducible k-points) to 74 s (2,994 irreducible k-points) on 4 vCPUs (Intel Xeon), summing to 94 s.", "Together these used 16 vCPU-hours."]}}